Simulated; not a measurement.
{"formula": "Ti2Co2Pt", "space_group": "P4/mbm", "property": "orbital make-up of the electronic states", "method": {"name": "r²SCAN, with Löwdin's projections of the states", "program": "our DFT code", "known_error": "In our tests on 61 crystals, our DFT code and VASP agreed within 0.05 eV on a centre and 1 point on a share nine times in ten, but another choice of orbitals often changes a share by 10 to 60% of itself, and typically moves a centre by 0.1 eV, or by 0.3 for an early metal's d and 0.7 for a metal's p."}, "notes": ["Our DFT code projects the states on free atoms' orbitals, made orthogonal by Löwdin's method, and our own script averages over energy, so counts and shares are approximate.", "A shell's centre is the mean energy of the middle 80% of its filled states, over all its element's atoms, and its marks are the means around their 10% and 90% points. Its count includes its share of the bonds, so a formally empty shell has one too.", "Energies are from the Fermi level, and states are counted down to −12 eV, or −17 for Ti 3d. A shell may have gaps between its marks, so its centre is a mean and needn't be a level. Weight in a distant band can pull a mark far out, and the centre too.", "Densities of states are of both spins, and are converged to about 5%, except beside narrow peaks and in dips. Those at the Fermi level are averaged over about 0.1 eV, so beside a steep edge they take in its tail.", "The rest of the states lies in shells that aren't named, such as most elements' outer s, or in no orbital, as between the atoms. Most metals' empty p shells aren't projected on, so their neighbours' counts and shares take in part of that weight.", "These states are calculated without spin–orbit coupling, which would split Pt 5d.", "The remaining notes are on the crystal's structure and ground state.", "r²SCAN puts the magnetic metals Cr, Fe and Co too low in energy beside many of their compounds, so one that has been made can seem unstable, most of all where that element is among its competing phases.", "r²SCAN can give a metal moments that are too large, or that the real one lacks, and can choose the wrong order."], "values": {"filled_shells": {"Ti 3d": {"electrons_per_atom": 2.9, "centre_eV": -2.19, "lower_mark_eV": -4.7, "upper_mark_eV": -0.3}, "Co 3d": {"electrons_per_atom": 7.9, "centre_eV": -2.13, "lower_mark_eV": -3.9, "upper_mark_eV": -0.8}, "Pt 5d": {"electrons_per_atom": 8.9, "centre_eV": -3.77, "lower_mark_eV": -5.1, "upper_mark_eV": -1.6}}, "states_at_the_fermi_level_per_eV_per_atom": 0.54, "mean_states_per_eV_per_atom_in_ranges_from_the_fermi_level": {"−1.5 to 0 eV": 1.19, "−0.3 to 0 eV": 0.84, "0 to 0.3 eV": 0.48, "0 to 1.5 eV": 0.8}, "shares_at_the_fermi_level_percent": {"Ti 3d": 51, "Co 3d": 24, "Pt 5d": 5, "the rest": 19}, "states_at_the_fermi_level_per_eV_per_atom_of_its_element": {"Ti 3d": 0.69, "Co 3d": 0.33, "Pt 5d": 0.14}}, "structure": {"cell": {"a": 6.752, "c": 2.948}, "sites": [["Ti", "4g", 0.1801, 0.6801, 0], ["Co", "4h", 0.3793, 0.8793, 0.5], ["Pt", "2b", 0, 0, 0.5]], "relaxed_in": "r²SCAN", "starting_structure": "a calculated one from the Alexandria database"}, "ground_state": {"method": "r²SCAN", "program": "our DFT code", "energy_above_hull_meV_per_atom": 77, "magnetic_order": "antiferromagnetic"}, "notes_on_the_results": {"notes": ["Within 1.5 eV of the Fermi level the density of states, per eV and atom and averaged over about 0.1 eV, is highest (1.89) at −1.40 eV. Within 1.5 eV of the Fermi level it is lowest (0.44) at +0.10 eV."]}, "run_times": {"this_property": ["Our DFT code, r²SCAN single point with density of states (10 atoms, 432 k-points, 2,200-point k-mesh for the density of states, spin-polarised): 71 s on 16 vCPUs (AMD EPYC)."]}}